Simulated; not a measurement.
{"formula": "La2Rh3Bi5", "space_group": "Cmc2_1", "property": "Bader charges", "method": {"name": "r²SCAN+rVV10, with Bader's analysis of the density", "program": "our DFT code", "known_error": "In our tests on over 100 crystals, our DFT code's and VASP's mean charges of an element differed by 0.01 e in the median, and by about 0.3 e at most, in perchlorates, where our DFT code's match a calculation with all the electrons."}, "notes": ["Sites are numbered by element in the order of the structure's list, and are given only where an element's atoms differ by 0.05 e or more.", "A Bader charge is not an oxidation state: in a salt it's usually smaller, and in an alloy it also counts how the atoms share the space.", "Our own script averages the atoms' charges, and gives any maximum of the density on a bond between two like atoms of a non-metal or metalloid to those atoms.", "Electrons between the atoms, as in an electride, count as an atom's unless the density has a maximum there.", "The values leave out spin–orbit coupling."], "values": {"mean_charges_e": {"La": 1.45, "Rh": -0.81, "Bi": -0.1}, "charges_of_unlike_sites_e": {"Rh1": -0.85, "Rh2": -0.68, "Rh3": -0.89, "Bi1": -0.24, "Bi2": 0.04, "Bi3": -0.1, "Bi4": 0.06, "Bi5": -0.24}, "mean_basin_volumes_Å3": {"La": 22.6, "Rh": 21.7, "Bi": 26.7}}, "structure": {"cell": {"a": 4.708, "b": 27.222, "c": 7.611}, "sites": [["La", "4a", 0, 0.0262, 0], ["La", "4a", 0, 0.3316, 0.0315], ["Rh", "4a", 0, 0.1022, 0.7553], ["Rh", "4a", 0, 0.2734, 0.5563], ["Rh", "4a", 0, 0.4477, 0.7905], ["Bi", "4a", 0, 0.0956, 0.3767], ["Bi", "4a", 0, 0.203, 0.834], ["Bi", "4a", 0, 0.2141, 0.2572], ["Bi", "4a", 0, 0.3782, 0.5082], ["Bi", "4a", 0, 0.4545, 0.1683]], "relaxed_in": "r²SCAN+rVV10", "starting_structure": "a calculated one from the Alexandria database"}, "ground_state": {"method": "r²SCAN+rVV10", "program": "our DFT code", "energy_above_hull_meV_per_atom": 35, "magnetic_order": "none"}, "run_times": {"this_property": ["Our DFT code, r²SCAN+rVV10 single point with Bader charges (20 atoms, 288 k-points): 2.4 min on 16 vCPUs (Intel Xeon)."]}}